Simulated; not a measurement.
{"formula": "C11H12F6", "space_group": "P-1", "property": "electric field gradients and quadrupole couplings", "method": {"name": "r²SCAN+rVV10", "program": "dft", "known_error": "In our tests on 74 crystals, 83 quadrupole couplings of various elements lay typically 10% from the measured ones, and within 25% four times in five, though small ones can be far off."}, "notes": ["The gradients are for atoms at rest. Vzz is the tensor's principal value of largest size. A coupling is the size of eQVzz/h, for the isotope's tabulated quadrupole moment Q (Stone, IAEA, INDC(NDS)-0833, 2021). A site's number counts its element's sites in the structure's order.", "Our tests had no ²H. Where water or a CH₃, NH₃ or NH₄ group turns, a measured coupling is an average, and can be far smaller.", "The remaining notes are on the crystal's structure and ground state.", "In a crystal of molecules, the gap in r²SCAN+rVV10 was typically 35 to 45% narrower than by G₀W₀ in our tests."], "caution": "Some of these results are doubtful; see the notes after them.", "values": {"sites": {"C1": {"Vzz_1e21_V_per_m2": 2.44, "asymmetry": 0.56}, "C2": {"Vzz_1e21_V_per_m2": 2.41, "asymmetry": 0.61}, "C3": {"Vzz_1e21_V_per_m2": 1.21, "asymmetry": 0.46}, "C4": {"Vzz_1e21_V_per_m2": 2.02, "asymmetry": 0.63}, "C5": {"Vzz_1e21_V_per_m2": 1.95, "asymmetry": 0.61}, "C6": {"Vzz_1e21_V_per_m2": 0.9, "asymmetry": 0.58}, "C7": {"Vzz_1e21_V_per_m2": 1.2, "asymmetry": 0.63}, "C8": {"Vzz_1e21_V_per_m2": 0.88, "asymmetry": 0.56}, "C9": {"Vzz_1e21_V_per_m2": -0.45, "asymmetry": 0.95}, "C10": {"Vzz_1e21_V_per_m2": -4.6, "asymmetry": 0.03}, "C11": {"Vzz_1e21_V_per_m2": -4.6, "asymmetry": 0.01}, "H1": {"Vzz_1e21_V_per_m2": 2.72, "asymmetry": 0.04, "Vzz_axis": "towards a neighbouring C", "isotope": "2H", "quadrupole_coupling_size_MHz": 0.188, "highest_NQR_line_MHz": 0.143}, "H2": {"Vzz_1e21_V_per_m2": 2.73, "asymmetry": 0.04, "Vzz_axis": "towards a neighbouring C", "isotope": "2H", "quadrupole_coupling_size_MHz": 0.189, "highest_NQR_line_MHz": 0.144}, "H3": {"Vzz_1e21_V_per_m2": 2.7, "asymmetry": 0.04, "Vzz_axis": "towards a neighbouring C", "isotope": "2H", "quadrupole_coupling_size_MHz": 0.186, "highest_NQR_line_MHz": 0.142}, "H4": {"Vzz_1e21_V_per_m2": 2.95, "asymmetry": 0.07, "Vzz_axis": "towards a neighbouring C", "isotope": "2H", "quadrupole_coupling_size_MHz": 0.204, "highest_NQR_line_MHz": 0.157}, "H5": {"Vzz_1e21_V_per_m2": 2.69, "asymmetry": 0.05, "Vzz_axis": "towards a neighbouring C", "isotope": "2H", "quadrupole_coupling_size_MHz": 0.186, "highest_NQR_line_MHz": 0.142}, "H6": {"Vzz_1e21_V_per_m2": 2.72, "asymmetry": 0.04, "Vzz_axis": "towards a neighbouring C", "isotope": "2H", "quadrupole_coupling_size_MHz": 0.188, "highest_NQR_line_MHz": 0.143}, "H7": {"Vzz_1e21_V_per_m2": 2.96, "asymmetry": 0.07, "Vzz_axis": "towards a neighbouring C", "isotope": "2H", "quadrupole_coupling_size_MHz": 0.205, "highest_NQR_line_MHz": 0.157}, "H8": {"Vzz_1e21_V_per_m2": 2.75, "asymmetry": 0.02, "Vzz_axis": "towards a neighbouring C", "isotope": "2H", "quadrupole_coupling_size_MHz": 0.19, "highest_NQR_line_MHz": 0.143}, "H9": {"Vzz_1e21_V_per_m2": 2.71, "asymmetry": 0.04, "Vzz_axis": "towards a neighbouring C", "isotope": "2H", "quadrupole_coupling_size_MHz": 0.187, "highest_NQR_line_MHz": 0.142}, "H10": {"Vzz_1e21_V_per_m2": 2.69, "asymmetry": 0.04, "Vzz_axis": "towards a neighbouring C", "isotope": "2H", "quadrupole_coupling_size_MHz": 0.186, "highest_NQR_line_MHz": 0.141}, "H11": {"Vzz_1e21_V_per_m2": 2.65, "asymmetry": 0.04, "Vzz_axis": "towards a neighbouring C", "isotope": "2H", "quadrupole_coupling_size_MHz": 0.183, "highest_NQR_line_MHz": 0.139}, "H12": {"Vzz_1e21_V_per_m2": 2.67, "asymmetry": 0.01, "Vzz_axis": "towards a neighbouring C", "isotope": "2H", "quadrupole_coupling_size_MHz": 0.185, "highest_NQR_line_MHz": 0.139}, "F1": {"Vzz_1e21_V_per_m2": 27.2, "asymmetry": 0.04}, "F2": {"Vzz_1e21_V_per_m2": 27.0, "asymmetry": 0.06}, "F3": {"Vzz_1e21_V_per_m2": 27.0, "asymmetry": 0.04}, "F4": {"Vzz_1e21_V_per_m2": 27.1, "asymmetry": 0.05}, "F5": {"Vzz_1e21_V_per_m2": 26.9, "asymmetry": 0.05}, "F6": {"Vzz_1e21_V_per_m2": 26.8, "asymmetry": 0.05}}}, "structure": {"cell": {"a": 4.772, "b": 9.45, "c": 12.211, "alpha": 74.61, "beta": 91.13, "gamma": 77.4}, "sites": [["C", "2i", 0.0215, 0.4427, 0.3034], ["C", "2i", 0.0412, 0.5921, 0.2321], ["C", "2i", 0.1375, 0.1606, 0.3702], ["C", "2i", 0.1401, 0.3005, 0.7329], ["C", "2i", 0.175, 0.5385, 0.6204], ["C", "2i", 0.2011, 0.2997, 0.2884], ["C", "2i", 0.2223, 0.773, 0.0737], ["C", "2i", 0.2337, 0.6093, 0.1369], ["C", "2i", 0.2942, 0.374, 0.6364], ["C", "2i", 0.2929, 0.0166, 0.3481], ["C", "2i", 0.3776, 0.7861, 0.9674], ["H", "2i", 0.0007, 0.8372, 0.0477], ["H", "2i", 0.0916, 0.8376, 0.6367], ["H", "2i", 0.1664, 0.2962, 0.2005], ["H", "2i", 0.1737, 0.1797, 0.7674], ["H", "2i", 0.174, 0.5505, 0.0769], ["H", "2i", 0.1972, 0.1539, 0.4585], ["H", "2i", 0.2374, 0.626, 0.5553], ["H", "2i", 0.2548, 0.3419, 0.5584], ["H", "2i", 0.321, 0.8283, 0.1268], ["H", "2i", 0.4294, 0.3, 0.3001], ["H", "2i", 0.4564, 0.5514, 0.1698], ["H", "2i", 0.5294, 0.3418, 0.6553], ["F", "2i", 0.2055, 0.0024, 0.2468], ["F", "2i", 0.2526, 0.8945, 0.4285], ["F", "2i", 0.2597, 0.7313, 0.8906], ["F", "2i", 0.3773, 0.9309, 0.914], ["F", "2i", 0.3429, 0.2903, 0.012], ["F", "2i", 0.4181, 0.9973, 0.6512]], "relaxed_in": "r²SCAN+rVV10", "starting_structure": "a measured one from the Crystallography Open Database"}, "ground_state": {"method": "r²SCAN+rVV10", "program": "dft", "energy_above_hull_meV_per_atom": 180, "magnetic_order": "none"}, "notes_on_the_results": {"notes": ["Where the asymmetry is near 1, Vzz's sign and axis say little.", "The remaining notes are on the crystal's structure and ground state.", "Its volume ends 7% smaller than in the measured structure from which it began. The calculation leaves out thermal and zero-point expansion."]}, "run_times": {"this_property": ["r²SCAN+rVV10 single point with electric field gradients (58 atoms, 96 k-points): 24 s on 16 vCPUs (AMD EPYC)."]}}